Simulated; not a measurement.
{"material": "amorphous HfMgO₃ on GaN", "family": "amorphous insulators on GaN and silicon carbide", "design": {"channel": "GaN", "host": "Mg", "guest": "Hf", "share": 0.5, "nitrogen": 0}, "what": "one periodic stack of amorphous HfMgO₃ and GaN(0001), with two interfaces", "formula": "Ga120Hf23Mg23H18N120O78", "method": "Quenched from the melt with the learned potential PET-MAD, and partly relaxed in r²SCAN with the channel's inner planes held. The barriers use this stack's line-up, HSE06 edges for the channel, and dielectric-dependent PBE0 edges for the vibrating glass. The channel is two mirrored halves, whose backs are capped with hydrogen and face each other across a gap.", "check_against_measurements": {"summary": "Barriers for holes were compared with 18 photoemission values from three groups, mostly of simple oxides on GaN. A change of insulator within one group's values was 0.63 eV off, against 1.03 eV for predicting no change, but among the metal oxides alone it was hardly better than predicting no change. Barriers for electrons failed the same check (1.6 eV off, no better than no change), and oxynitrides, the interface's own dipole and the other properties are unchecked.", "properties": {"barrier for holes": {"bar": "missed, with an error in a change of 0.63 eV, where 0.5 was allowed and predicting no change gives 1.03", "least_change_taken_as_resolved": "0.65 eV"}}, "failed": {"barrier for electrons": "an error in a change of 1.63 eV, against a bar of 0.50 and 1.60 for predicting no change"}}, "known_limit": "Against 12 measured cases on GaN and SiC, ten of this method's conduction edges were within about 0.8 eV, as often high as low. MgO's was about 3 eV too low, and that of an oxide of Al and Ti 1.5 eV too high. So a change in the barrier for electrons between insulators was no better than predicting none.", "caveats": ["By our own rule, a cell is partly crystallised if its cations' strongest Bragg peak is over half a perfect crystal's. Glassy ones have 0.15 to 0.4 of it, and some lie between.", "The hybrid's gaps of these glasses can miss those of real films by about 2 eV either way. Silica's is 9.9 eV against a measured 8.9 (Afanas'ev and Stesmans, 2000), and MgO's barriers on GaN are 2.3 eV for holes and 0.1 for electrons, against a measured 1.2 and 2.8 (Supardan and colleagues, 2019)."], "against_photoemission": "This very pair wasn't compared. In the check's HfO₂ on GaN, the barrier for holes is 0.31 eV above the median of 2 series of measurements (whose values span 1.3 eV). In the check's MgO on GaN, the insulator's conduction edge over the channel's valence edge is 2.91 eV below one group's measured value, and the barrier for holes is 1.12 eV above one group's measured value. This design may miss by another amount.", "quench_ps": 13.8, "partly_crystallised": false, "strongest_bragg_peak_of_the_cations": 0.403, "barriers_ev": {"electrons": 1.588, "holes": 1.428}, "r2scan_gap_at_one_k_point_ev": 2.152, "largest_force_left_ev_angstrom": 0.093, "structure_from_learned_potential": {"lattice_angstrom": [[9.567, 5.524, 0.0], [-9.567, 5.524, 0.0], [0.0, 0.0, 46.595]], "sites_fractional": [["Ga", 0.9972, 0.5023, 0.6032], ["Ga", 0.1679, 0.8397, 0.6038], ["Ga", 0.0003, 0.0033, 0.6026], ["Ga", 0.1624, 0.3333, 0.6018], ["Ga", 0.3321, 0.6667, 0.6015], ["Ga", 0.3296, 0.1656, 0.6042], ["Ga", 0.4962, 0.4997, 0.6007], ["Ga", 0.6636, 0.8337, 0.6025], ["Ga", 0.4953, 0.9997, 0.6005], ["Ga", 0.6648, 0.3332, 0.6001], ["Ga", 0.8347, 0.6707, 0.5998], ["Ga", 0.8311, 0.1689, 0.6014], ["N", 0.1651, 0.6694, 0.5898], ["N", 0.3308, 0.0019, 0.588], ["N", 0.1646, 0.1685, 0.5886], ["N", 0.3297, 0.4985, 0.5881], ["N", 0.4978, 0.832, 0.588], ["N", 0.4959, 0.3322, 0.5887], ["N", 0.6649, 0.668, 0.5881], ["N", 0.8312, 0.0007, 0.5891], ["N", 0.6651, 0.167, 0.5877], ["N", 0.8337, 0.5026, 0.5878], ["N", 0.0006, 0.8378, 0.5884], ["N", 0.9963, 0.3361, 0.5884], ["Ga", 0.1663, 0.6674, 0.5471], ["Ga", 0.3325, 0.0003, 0.5465], ["Ga", 0.1668, 0.1668, 0.5468], ["Ga", 0.3325, 0.4995, 0.5462], ["Ga", 0.4999, 0.8329, 0.5463], ["Ga", 0.4985, 0.3323, 0.5465], ["Ga", 0.6664, 0.6671, 0.5462], ["Ga", 0.8333, 0.9999, 0.5468], ["Ga", 0.6667, 0.1665, 0.546], ["Ga", 0.8341, 0.5003, 0.5461], ["Ga", 0.001, 0.8347, 0.5465], ["Ga", 0.9996, 0.334, 0.5465], ["N", 0.0, 0.5, 0.5327], ["N", 0.1667, 0.8333, 0.5327], ["N", 0.0, 0.0, 0.5327], ["N", 0.1667, 0.3333, 0.5327], ["N", 0.3333, 0.6667, 0.5327], ["N", 0.3333, 0.1667, 0.5327], ["N", 0.5, 0.5, 0.5327], ["N", 0.6667, 0.8333, 0.5327], ["N", 0.5, 0.0, 0.5327], ["N", 0.6667, 0.3333, 0.5327], ["N", 0.8333, 0.6667, 0.5327], ["N", 0.8333, 0.1667, 0.5327], ["Ga", 0.0, 0.5, 0.4907], ["Ga", 0.1667, 0.8333, 0.4907], ["Ga", 0.0, 0.0, 0.4907], ["Ga", 0.1667, 0.3333, 0.4907], ["Ga", 0.3333, 0.6667, 0.4907], ["Ga", 0.3333, 0.1667, 0.4907], ["Ga", 0.5, 0.5, 0.4907], ["Ga", 0.6667, 0.8333, 0.4907], ["Ga", 0.5, 0.0, 0.4907], ["Ga", 0.6667, 0.3333, 0.4907], ["Ga", 0.8333, 0.6667, 0.4907], ["Ga", 0.8333, 0.1667, 0.4907], ["N", 0.1667, 0.6667, 0.4769], ["N", 0.3333, 1.0, 0.4769], ["N", 0.1667, 0.1667, 0.4769], ["N", 0.3333, 0.5, 0.4769], ["N", 0.5, 0.8333, 0.4769], ["N", 0.5, 0.3333, 0.4769], ["N", 0.6667, 0.6667, 0.4769], ["N", 0.8333, 1.0, 0.4769], ["N", 0.6667, 0.1667, 0.4769], ["N", 0.8333, 0.5, 0.4769], ["N", 0.0, 0.8333, 0.4769], ["N", 1.0, 0.3333, 0.4769], ["Ga", 0.1667, 0.6667, 0.4349], ["Ga", 0.3333, 1.0, 0.4349], ["Ga", 0.1667, 0.1667, 0.4349], ["Ga", 0.3333, 0.5, 0.4349], ["Ga", 0.5, 0.8333, 0.4349], ["Ga", 0.5, 0.3333, 0.4349], ["Ga", 0.6667, 0.6667, 0.4349], ["Ga", 0.8333, 1.0, 0.4349], ["Ga", 0.6667, 0.1667, 0.4349], ["Ga", 0.8333, 0.5, 0.4349], ["Ga", 0.0, 0.8333, 0.4349], ["Ga", 1.0, 0.3333, 0.4349], ["N", 0.0, 0.5, 0.4212], ["N", 0.1667, 0.8333, 0.4212], ["N", 0.0, 0.0, 0.4212], ["N", 0.1667, 0.3333, 0.4212], ["N", 0.3333, 0.6667, 0.4212], ["N", 0.3333, 0.1667, 0.4212], ["N", 0.5, 0.5, 0.4212], ["N", 0.6667, 0.8333, 0.4212], ["N", 0.5, 0.0, 0.4212], ["N", 0.6667, 0.3333, 0.4212], ["N", 0.8333, 0.6667, 0.4212], ["N", 0.8333, 0.1667, 0.4212], ["Ga", 0.0, 0.5, 0.3792], ["Ga", 0.1667, 0.8333, 0.3792], ["Ga", 0.0, 0.0, 0.3792], ["Ga", 0.1667, 0.3333, 0.3792], ["Ga", 0.3333, 0.6667, 0.3792], ["Ga", 0.3333, 0.1667, 0.3792], ["Ga", 0.5, 0.5, 0.3792], ["Ga", 0.6667, 0.8333, 0.3792], ["Ga", 0.5, 0.0, 0.3792], ["Ga", 0.6667, 0.3333, 0.3792], ["Ga", 0.8333, 0.6667, 0.3792], ["Ga", 0.8333, 0.1667, 0.3792], ["N", 0.1667, 0.6667, 0.3655], ["N", 0.3333, 1.0, 0.3655], ["N", 0.1667, 0.1667, 0.3655], ["N", 0.3333, 0.5, 0.3655], ["N", 0.5, 0.8333, 0.3655], ["N", 0.5, 0.3333, 0.3655], ["N", 0.6667, 0.6667, 0.3655], ["N", 0.8333, 1.0, 0.3655], ["N", 0.6667, 0.1667, 0.3655], ["N", 0.8333, 0.5, 0.3655], ["N", 0.0, 0.8333, 0.3655], ["N", 1.0, 0.3333, 0.3655], ["H", 0.3333, 1.0, 0.3436], ["H", 0.1667, 0.1667, 0.3436], ["H", 0.3333, 0.5, 0.3436], ["H", 0.5, 0.8333, 0.3436], ["H", 0.6667, 0.6667, 0.3436], ["H", 0.6667, 0.1667, 0.3436], ["H", 0.8333, 0.5, 0.3436], ["H", 0.0, 0.8333, 0.3436], ["H", 1.0, 0.3333, 0.3436], ["Ga", 0.001, 0.4988, 0.9997], ["Ga", 0.1672, 0.8346, 0.9986], ["Ga", 0.0001, 0.0008, 0.0016], ["Ga", 0.1678, 0.3349, 0.0003], ["Ga", 0.3367, 0.6688, 0.9993], ["Ga", 0.3363, 0.1674, 0.0013], ["Ga", 0.5015, 0.5008, 0.0005], ["Ga", 0.6686, 0.833, 0.9991], ["Ga", 0.5009, 0.9986, 0.999], ["Ga", 0.6693, 0.3338, 0.0], ["Ga", 0.8335, 0.6668, 0.9985], ["Ga", 0.8326, 0.1655, 0.0002], ["N", 0.1679, 0.6677, 0.0122], ["N", 0.3339, 0.9992, 0.0136], ["N", 0.1691, 0.169, 0.0139], ["N", 0.3347, 0.5009, 0.0138], ["N", 0.5022, 0.8326, 0.0138], ["N", 0.5022, 0.3343, 0.0138], ["N", 0.6681, 0.6664, 0.0133], ["N", 0.8331, 0.0001, 0.014], ["N", 0.6676, 0.1672, 0.0137], ["N", 0.8355, 0.5015, 0.0133], ["N", 0.9994, 0.832, 0.0134], ["N", 0.9999, 0.3324, 0.0138], ["Ga", 0.1671, 0.6671, 0.055], ["Ga", 0.3336, 0.9994, 0.0555], ["Ga", 0.1672, 0.1674, 0.0559], ["Ga", 0.3337, 0.5005, 0.0556], ["Ga", 0.5005, 0.8333, 0.0554], ["Ga", 0.5006, 0.3336, 0.0558], ["Ga", 0.6673, 0.6671, 0.0554], ["Ga", 0.8328, 0.9998, 0.0558], ["Ga", 0.6666, 0.1665, 0.0555], ["Ga", 0.8337, 0.5004, 0.0553], ["Ga", 0.9999, 0.8325, 0.0554], ["Ga", 0.9998, 0.3332, 0.0557], ["N", 0.0, 0.5, 0.0695], ["N", 0.1667, 0.8333, 0.0695], ["N", 0.0, 0.0, 0.0695], ["N", 0.1667, 0.3333, 0.0695], ["N", 0.3333, 0.6667, 0.0695], ["N", 0.3333, 0.1667, 0.0695], ["N", 0.5, 0.5, 0.0695], ["N", 0.6667, 0.8333, 0.0695], ["N", 0.5, 0.0, 0.0695], ["N", 0.6667, 0.3333, 0.0695], ["N", 0.8333, 0.6667, 0.0695], ["N", 0.8333, 0.1667, 0.0695], ["Ga", 0.0, 0.5, 0.1115], ["Ga", 0.1667, 0.8333, 0.1115], ["Ga", 0.0, 0.0, 0.1115], ["Ga", 0.1667, 0.3333, 0.1115], ["Ga", 0.3333, 0.6667, 0.1115], ["Ga", 0.3333, 0.1667, 0.1115], ["Ga", 0.5, 0.5, 0.1115], ["Ga", 0.6667, 0.8333, 0.1115], ["Ga", 0.5, 0.0, 0.1115], ["Ga", 0.6667, 0.3333, 0.1115], ["Ga", 0.8333, 0.6667, 0.1115], ["Ga", 0.8333, 0.1667, 0.1115], ["N", 0.1667, 0.6667, 0.1252], ["N", 0.3333, 1.0, 0.1252], ["N", 0.1667, 0.1667, 0.1252], ["N", 0.3333, 0.5, 0.1252], ["N", 0.5, 0.8333, 0.1252], ["N", 0.5, 0.3333, 0.1252], ["N", 0.6667, 0.6667, 0.1252], ["N", 0.8333, 1.0, 0.1252], ["N", 0.6667, 0.1667, 0.1252], ["N", 0.8333, 0.5, 0.1252], ["N", 0.0, 0.8333, 0.1252], ["N", 1.0, 0.3333, 0.1252], ["Ga", 0.1667, 0.6667, 0.1672], ["Ga", 0.3333, 1.0, 0.1672], ["Ga", 0.1667, 0.1667, 0.1672], ["Ga", 0.3333, 0.5, 0.1672], ["Ga", 0.5, 0.8333, 0.1672], ["Ga", 0.5, 0.3333, 0.1672], ["Ga", 0.6667, 0.6667, 0.1672], ["Ga", 0.8333, 1.0, 0.1672], ["Ga", 0.6667, 0.1667, 0.1672], ["Ga", 0.8333, 0.5, 0.1672], ["Ga", 0.0, 0.8333, 0.1672], ["Ga", 1.0, 0.3333, 0.1672], ["N", 0.0, 0.5, 0.181], ["N", 0.1667, 0.8333, 0.181], ["N", 0.0, 0.0, 0.181], ["N", 0.1667, 0.3333, 0.181], ["N", 0.3333, 0.6667, 0.181], ["N", 0.3333, 0.1667, 0.181], ["N", 0.5, 0.5, 0.181], ["N", 0.6667, 0.8333, 0.181], ["N", 0.5, 0.0, 0.181], ["N", 0.6667, 0.3333, 0.181], ["N", 0.8333, 0.6667, 0.181], ["N", 0.8333, 0.1667, 0.181], ["Ga", 0.0, 0.5, 0.223], ["Ga", 0.1667, 0.8333, 0.223], ["Ga", 0.0, 0.0, 0.223], ["Ga", 0.1667, 0.3333, 0.223], ["Ga", 0.3333, 0.6667, 0.223], ["Ga", 0.3333, 0.1667, 0.223], ["Ga", 0.5, 0.5, 0.223], ["Ga", 0.6667, 0.8333, 0.223], ["Ga", 0.5, 0.0, 0.223], ["Ga", 0.6667, 0.3333, 0.223], ["Ga", 0.8333, 0.6667, 0.223], ["Ga", 0.8333, 0.1667, 0.223], ["N", 0.1667, 0.6667, 0.2367], ["N", 0.3333, 1.0, 0.2367], ["N", 0.1667, 0.1667, 0.2367], ["N", 0.3333, 0.5, 0.2367], ["N", 0.5, 0.8333, 0.2367], ["N", 0.5, 0.3333, 0.2367], ["N", 0.6667, 0.6667, 0.2367], ["N", 0.8333, 1.0, 0.2367], ["N", 0.6667, 0.1667, 0.2367], ["N", 0.8333, 0.5, 0.2367], ["N", 0.0, 0.8333, 0.2367], ["N", 1.0, 0.3333, 0.2367], ["H", 0.3333, 1.0, 0.2586], ["H", 0.1667, 0.1667, 0.2586], ["H", 0.3333, 0.5, 0.2586], ["H", 0.5, 0.8333, 0.2586], ["H", 0.6667, 0.6667, 0.2586], ["H", 0.6667, 0.1667, 0.2586], ["H", 0.8333, 0.5, 0.2586], ["H", 0.0, 0.8333, 0.2586], ["H", 1.0, 0.3333, 0.2586], ["O", 0.8261, 0.1695, 0.6426], ["Mg", 0.6537, 0.1511, 0.939], ["O", 0.0704, 0.1927, 0.857], ["Hf", 0.6798, 0.5113, 0.6595], ["O", 0.5189, 0.2843, 0.8584], ["O", 0.8587, 0.867, 0.9101], ["Mg", 0.1994, 0.325, 0.8853], ["Hf", 0.5024, 0.3316, 0.9351], ["O", 0.2419, 0.7985, 0.7453], ["Hf", 0.4928, 0.6589, 0.6677], ["Mg", 0.9213, 0.2391, 0.8383], ["O", 0.8233, 0.6518, 0.9586], ["Hf", 0.1645, 0.0145, 0.9418], ["Hf", 0.9992, 0.1722, 0.6675], ["O", 0.4935, 0.4896, 0.96], ["O", 0.6593, 0.6551, 0.6872], ["O", 0.7746, 0.8076, 0.7384], ["Hf", 0.8567, 0.5206, 0.9339], ["Mg", 0.0738, 0.8025, 0.882], ["Mg", 0.4966, 0.3466, 0.767], ["O", 0.1467, 0.17, 0.6923], ["O", 0.0805, 0.291, 0.8012], ["O", 0.2973, 0.9914, 0.7033], ["Hf", 0.6319, 0.9934, 0.8712], ["O", 0.129, 0.0001, 0.7649], ["Hf", 0.9705, 0.0145, 0.8801], ["O", 0.987, 0.6255, 0.9023], ["O", 0.238, 0.11, 0.8159], ["O", 0.5119, 0.5158, 0.6411], ["Mg", 0.5229, 0.8404, 0.9414], ["O", 0.9949, 0.5048, 0.6441], ["Mg", 0.1044, 0.5639, 0.8812], ["O", 0.6498, 0.9924, 0.9122], ["Hf", 0.0938, 0.9222, 0.8116], ["O", 0.156, 0.4683, 0.7503], ["O", 0.789, 0.4852, 0.6909], ["O", 0.4937, 0.7965, 0.8535], ["O", 0.61, 0.3573, 0.8036], ["O", 0.6784, 0.1829, 0.6895], ["O", 0.1536, 0.8494, 0.6427], ["O", 0.3016, 0.1443, 0.6424], ["O", 0.2912, 0.6379, 0.8065], ["O", 0.3486, 0.3443, 0.9128], ["O", 0.1685, 0.3613, 0.9606], ["O", 0.7904, 0.0515, 0.7565], ["Mg", 0.5111, 0.6446, 0.8713], ["Mg", 0.2065, 0.2161, 0.7839], ["Hf", 0.2272, 0.4476, 0.8244], ["O", 0.0268, 0.3396, 0.6918], ["Mg", 0.5798, 0.1809, 0.8303], ["O", 0.01, 0.0158, 0.9619], ["Mg", 0.7939, 0.8093, 0.8337], ["O", 0.4504, 0.0082, 0.8592], ["Hf", 0.1701, 0.6398, 0.7737], ["O", 0.1705, 0.6713, 0.6877], ["O", 0.9906, 0.8368, 0.6869], ["O", 0.8385, 0.164, 0.9596], ["O", 0.9915, 0.8701, 0.8519], ["O", 0.904, 0.883, 0.7988], ["O", 0.5219, 0.8366, 0.6909], ["O", 0.3586, 0.6708, 0.9596], ["Hf", 0.6251, 0.0862, 0.771], ["Mg", 0.9293, 0.97, 0.7612], ["O", 0.6382, 0.6216, 0.8427], ["O", 0.5106, 0.6632, 0.9128], ["Mg", 0.6812, 0.3139, 0.8864], ["O", 0.5181, 0.1848, 0.9119], ["O", 0.8014, 0.2099, 0.8008], ["O", 0.684, 0.8354, 0.9596], ["O", 0.6572, 0.8307, 0.6429], ["Hf", 0.5109, 0.4234, 0.8325], ["O", 0.834, 0.6722, 0.6404], ["Mg", 0.6884, 0.3226, 0.7192], ["O", 0.529, 0.9272, 0.7426], ["Mg", 0.3785, 0.1126, 0.8809], ["O", 0.3253, 0.5127, 0.6924], ["O", 0.0462, 0.1922, 0.7486], ["O", 0.1998, 0.7525, 0.8619], ["Mg", 0.8365, 0.8412, 0.6659], ["O", 0.5065, 0.0023, 0.8057], ["O", 0.3744, 0.398, 0.801], ["Hf", 0.3514, 0.8338, 0.8332], ["O", 0.3348, 0.6395, 0.6412], ["O", 0.1705, 0.4646, 0.9085], ["O", 0.7724, 0.28, 0.7507], ["O", 0.9977, 0.1606, 0.9124], ["O", 0.3348, 0.1708, 0.9603], ["Mg", 0.7024, 0.7009, 0.9329], ["O", 0.3251, 0.2953, 0.7454], ["Hf", 0.1758, 0.0039, 0.6707], ["Mg", 0.7557, 0.6348, 0.7222], ["Mg", 0.773, 0.4275, 0.7775], ["O", 0.9845, 0.4785, 0.9597], ["O", 0.7303, 0.1973, 0.8584], ["O", 0.5142, 0.9932, 0.9608], ["Mg", 0.0191, 0.6911, 0.6676], ["O", 0.8348, 0.3334, 0.9144], ["O", 0.1894, 0.8091, 0.802], ["O", 0.5023, 0.9967, 0.6392], ["Hf", 0.6904, 0.9146, 0.7249], ["O", 0.8123, 0.0037, 0.6887], ["O", 0.4817, 0.1505, 0.7562], ["O", 0.9737, 0.5037, 0.7802], ["O", 0.6727, 0.465, 0.7455], ["O", 0.7926, 0.9653, 0.8567], ["O", 0.6753, 0.4751, 0.9116], ["Hf", 0.9949, 0.3198, 0.9353], ["O", 0.3576, 0.4574, 0.8564], ["O", 0.994, 0.0104, 0.6432], ["O", 0.6818, 0.3547, 0.6393], ["O", 0.6651, 0.3326, 0.96], ["O", 0.1729, 0.006, 0.8974], ["O", 0.0772, 0.4406, 0.8486], ["Hf", 0.2883, 0.9999, 0.7457], ["Mg", 0.3364, 0.8192, 0.7071], ["Hf", 0.6445, 0.0228, 0.6655], ["O", 0.1309, 0.3314, 0.641], ["Hf", 0.951, 0.2899, 0.7686], ["O", 0.1622, 0.8583, 0.9592], ["Mg", 0.8439, 0.9978, 0.9397], ["Hf", 0.1992, 0.3341, 0.7233], ["Mg", 0.8231, 0.3411, 0.6647], ["Hf", 0.3437, 0.5122, 0.936], ["Hf", 0.1629, 0.5127, 0.668]]}, "structure_after_r2scan": {"lattice_angstrom": [[9.567, 5.524, 0.0], [-9.567, 5.524, 0.0], [0.0, 0.0, 46.595]], "sites_fractional": [["Ga", 0.9959, 0.4988, 0.6028], ["Ga", 0.1664, 0.8362, 0.6044], ["Ga", 0.9992, 0.0003, 0.603], ["Ga", 0.1612, 0.3301, 0.6019], ["Ga", 0.3313, 0.6647, 0.6019], ["Ga", 0.3278, 0.162, 0.605], ["Ga", 0.4951, 0.4974, 0.601], ["Ga", 0.6626, 0.8315, 0.6028], ["Ga", 0.4945, 0.9975, 0.6013], ["Ga", 0.6628, 0.3304, 0.6003], ["Ga", 0.8335, 0.6679, 0.5999], ["Ga", 0.8301, 0.1661, 0.6018], ["N", 0.1643, 0.6668, 0.5899], ["N", 0.3298, 0.999, 0.5885], ["N", 0.1638, 0.1656, 0.5888], ["N", 0.3287, 0.4966, 0.5883], ["N", 0.497, 0.8301, 0.5883], ["N", 0.4938, 0.3294, 0.589], ["N", 0.6639, 0.6659, 0.5883], ["N", 0.8306, 0.9985, 0.5893], ["N", 0.6641, 0.1646, 0.588], ["N", 0.8321, 0.4998, 0.5878], ["N", 0.9997, 0.8352, 0.5886], ["N", 0.9954, 0.3329, 0.5883], ["Ga", 0.1663, 0.6673, 0.5472], ["Ga", 0.3325, 0.0001, 0.5469], ["Ga", 0.1668, 0.1665, 0.547], ["Ga", 0.3324, 0.4994, 0.5464], ["Ga", 0.4998, 0.8329, 0.5465], ["Ga", 0.4981, 0.3319, 0.5468], ["Ga", 0.6663, 0.667, 0.5463], ["Ga", 0.8333, 0.9997, 0.5469], ["Ga", 0.6665, 0.1661, 0.5462], ["Ga", 0.8338, 0.5, 0.5461], ["Ga", 0.001, 0.8345, 0.5466], ["Ga", 0.9994, 0.3335, 0.5465], ["N", 0.0, 0.5, 0.5327], ["N", 0.1667, 0.8333, 0.5327], ["N", 0.0, 0.0, 0.5327], ["N", 0.1667, 0.3333, 0.5327], ["N", 0.3333, 0.6667, 0.5327], ["N", 0.3333, 0.1667, 0.5327], ["N", 0.5, 0.5, 0.5327], ["N", 0.6667, 0.8333, 0.5327], ["N", 0.5, 0.0, 0.5327], ["N", 0.6667, 0.3333, 0.5327], ["N", 0.8333, 0.6667, 0.5327], ["N", 0.8333, 0.1667, 0.5327], ["Ga", 0.0, 0.5, 0.4907], ["Ga", 0.1667, 0.8333, 0.4907], ["Ga", 0.0, 0.0, 0.4907], ["Ga", 0.1667, 0.3333, 0.4907], ["Ga", 0.3333, 0.6667, 0.4907], ["Ga", 0.3333, 0.1667, 0.4907], ["Ga", 0.5, 0.5, 0.4907], ["Ga", 0.6667, 0.8333, 0.4907], ["Ga", 0.5, 0.0, 0.4907], ["Ga", 0.6667, 0.3333, 0.4907], ["Ga", 0.8333, 0.6667, 0.4907], ["Ga", 0.8333, 0.1667, 0.4907], ["N", 0.1667, 0.6667, 0.4769], ["N", 0.3333, 1.0, 0.4769], ["N", 0.1667, 0.1667, 0.4769], ["N", 0.3333, 0.5, 0.4769], ["N", 0.5, 0.8333, 0.4769], ["N", 0.5, 0.3333, 0.4769], ["N", 0.6667, 0.6667, 0.4769], ["N", 0.8333, 1.0, 0.4769], ["N", 0.6667, 0.1667, 0.4769], ["N", 0.8333, 0.5, 0.4769], ["N", 0.0, 0.8333, 0.4769], ["N", 1.0, 0.3333, 0.4769], ["Ga", 0.1667, 0.6667, 0.4349], ["Ga", 0.3333, 1.0, 0.4349], ["Ga", 0.1667, 0.1667, 0.4349], ["Ga", 0.3333, 0.5, 0.4349], ["Ga", 0.5, 0.8333, 0.4349], ["Ga", 0.5, 0.3333, 0.4349], ["Ga", 0.6667, 0.6667, 0.4349], ["Ga", 0.8333, 1.0, 0.4349], ["Ga", 0.6667, 0.1667, 0.4349], ["Ga", 0.8333, 0.5, 0.4349], ["Ga", 0.0, 0.8333, 0.4349], ["Ga", 1.0, 0.3333, 0.4349], ["N", 0.0, 0.5, 0.4212], ["N", 0.1667, 0.8333, 0.4212], ["N", 0.0, 0.0, 0.4212], ["N", 0.1667, 0.3333, 0.4212], ["N", 0.3333, 0.6667, 0.4212], ["N", 0.3333, 0.1667, 0.4212], ["N", 0.5, 0.5, 0.4212], ["N", 0.6667, 0.8333, 0.4212], ["N", 0.5, 0.0, 0.4212], ["N", 0.6667, 0.3333, 0.4212], ["N", 0.8333, 0.6667, 0.4212], ["N", 0.8333, 0.1667, 0.4212], ["Ga", 0.0, 0.5, 0.3792], ["Ga", 0.1667, 0.8333, 0.3792], ["Ga", 0.0, 0.0, 0.3792], ["Ga", 0.1667, 0.3333, 0.3792], ["Ga", 0.3333, 0.6667, 0.3792], ["Ga", 0.3333, 0.1667, 0.3792], ["Ga", 0.5, 0.5, 0.3792], ["Ga", 0.6667, 0.8333, 0.3792], ["Ga", 0.5, 0.0, 0.3792], ["Ga", 0.6667, 0.3333, 0.3792], ["Ga", 0.8333, 0.6667, 0.3792], ["Ga", 0.8333, 0.1667, 0.3792], ["N", 0.1667, 0.6667, 0.3655], ["N", 0.3333, 1.0, 0.3655], ["N", 0.1667, 0.1667, 0.3655], ["N", 0.3333, 0.5, 0.3655], ["N", 0.5, 0.8333, 0.3655], ["N", 0.5, 0.3333, 0.3655], ["N", 0.6667, 0.6667, 0.3655], ["N", 0.8333, 1.0, 0.3655], ["N", 0.6667, 0.1667, 0.3655], ["N", 0.8333, 0.5, 0.3655], ["N", 0.0, 0.8333, 0.3655], ["N", 1.0, 0.3333, 0.3655], ["H", 0.3333, 1.0, 0.3436], ["H", 0.1667, 0.1667, 0.3436], ["H", 0.3333, 0.5, 0.3436], ["H", 0.5, 0.8333, 0.3436], ["H", 0.6667, 0.6667, 0.3436], ["H", 0.6667, 0.1667, 0.3436], ["H", 0.8333, 0.5, 0.3436], ["H", 0.0, 0.8333, 0.3436], ["H", 1.0, 0.3333, 0.3436], ["Ga", 0.0036, 0.5003, 0.9998], ["Ga", 0.1698, 0.8368, 0.9987], ["Ga", 0.003, 0.0026, 0.0016], ["Ga", 0.1709, 0.3369, 0.0004], ["Ga", 0.3403, 0.6708, 0.9993], ["Ga", 0.3388, 0.1686, 0.001], ["Ga", 0.5039, 0.5017, 0.0008], ["Ga", 0.6722, 0.8348, 0.999], ["Ga", 0.5044, 1.0, 0.9988], ["Ga", 0.6719, 0.3352, 0.0002], ["Ga", 0.8364, 0.668, 0.9987], ["Ga", 0.8361, 0.1673, 0.0], ["N", 0.171, 0.6696, 0.0121], ["N", 0.3372, 0.0008, 0.0134], ["N", 0.1722, 0.1707, 0.0139], ["N", 0.3375, 0.5027, 0.0139], ["N", 0.5058, 0.8344, 0.0138], ["N", 0.5045, 0.3351, 0.0139], ["N", 0.6709, 0.6678, 0.0133], ["N", 0.8362, 0.0018, 0.014], ["N", 0.6709, 0.1687, 0.0137], ["N", 0.8381, 0.5028, 0.0135], ["N", 0.002, 0.8338, 0.0134], ["N", 0.0029, 0.3342, 0.0138], ["Ga", 0.1675, 0.6674, 0.0549], ["Ga", 0.3341, 0.9997, 0.0553], ["Ga", 0.1676, 0.1676, 0.0558], ["Ga", 0.3339, 0.5007, 0.0556], ["Ga", 0.501, 0.8337, 0.0553], ["Ga", 0.5007, 0.3336, 0.0558], ["Ga", 0.6676, 0.6674, 0.0553], ["Ga", 0.833, 0.0001, 0.0557], ["Ga", 0.667, 0.1666, 0.0554], ["Ga", 0.8339, 0.5006, 0.0553], ["Ga", 0.0, 0.8327, 0.0553], ["Ga", 0.0, 0.3333, 0.0556], ["N", 0.0, 0.5, 0.0695], ["N", 0.1667, 0.8333, 0.0695], ["N", 0.0, 0.0, 0.0695], ["N", 0.1667, 0.3333, 0.0695], ["N", 0.3333, 0.6667, 0.0695], ["N", 0.3333, 0.1667, 0.0695], ["N", 0.5, 0.5, 0.0695], ["N", 0.6667, 0.8333, 0.0695], ["N", 0.5, 0.0, 0.0695], ["N", 0.6667, 0.3333, 0.0695], ["N", 0.8333, 0.6667, 0.0695], ["N", 0.8333, 0.1667, 0.0695], ["Ga", 0.0, 0.5, 0.1115], ["Ga", 0.1667, 0.8333, 0.1115], ["Ga", 0.0, 0.0, 0.1115], ["Ga", 0.1667, 0.3333, 0.1115], ["Ga", 0.3333, 0.6667, 0.1115], ["Ga", 0.3333, 0.1667, 0.1115], ["Ga", 0.5, 0.5, 0.1115], ["Ga", 0.6667, 0.8333, 0.1115], ["Ga", 0.5, 0.0, 0.1115], ["Ga", 0.6667, 0.3333, 0.1115], ["Ga", 0.8333, 0.6667, 0.1115], ["Ga", 0.8333, 0.1667, 0.1115], ["N", 0.1667, 0.6667, 0.1252], ["N", 0.3333, 1.0, 0.1252], ["N", 0.1667, 0.1667, 0.1252], ["N", 0.3333, 0.5, 0.1252], ["N", 0.5, 0.8333, 0.1252], ["N", 0.5, 0.3333, 0.1252], ["N", 0.6667, 0.6667, 0.1252], ["N", 0.8333, 1.0, 0.1252], ["N", 0.6667, 0.1667, 0.1252], ["N", 0.8333, 0.5, 0.1252], ["N", 0.0, 0.8333, 0.1252], ["N", 1.0, 0.3333, 0.1252], ["Ga", 0.1667, 0.6667, 0.1672], ["Ga", 0.3333, 1.0, 0.1672], ["Ga", 0.1667, 0.1667, 0.1672], ["Ga", 0.3333, 0.5, 0.1672], ["Ga", 0.5, 0.8333, 0.1672], ["Ga", 0.5, 0.3333, 0.1672], ["Ga", 0.6667, 0.6667, 0.1672], ["Ga", 0.8333, 1.0, 0.1672], ["Ga", 0.6667, 0.1667, 0.1672], ["Ga", 0.8333, 0.5, 0.1672], ["Ga", 0.0, 0.8333, 0.1672], ["Ga", 1.0, 0.3333, 0.1672], ["N", 0.0, 0.5, 0.181], ["N", 0.1667, 0.8333, 0.181], ["N", 0.0, 0.0, 0.181], ["N", 0.1667, 0.3333, 0.181], ["N", 0.3333, 0.6667, 0.181], ["N", 0.3333, 0.1667, 0.181], ["N", 0.5, 0.5, 0.181], ["N", 0.6667, 0.8333, 0.181], ["N", 0.5, 0.0, 0.181], ["N", 0.6667, 0.3333, 0.181], ["N", 0.8333, 0.6667, 0.181], ["N", 0.8333, 0.1667, 0.181], ["Ga", 0.0, 0.5, 0.223], ["Ga", 0.1667, 0.8333, 0.223], ["Ga", 0.0, 0.0, 0.223], ["Ga", 0.1667, 0.3333, 0.223], ["Ga", 0.3333, 0.6667, 0.223], ["Ga", 0.3333, 0.1667, 0.223], ["Ga", 0.5, 0.5, 0.223], ["Ga", 0.6667, 0.8333, 0.223], ["Ga", 0.5, 0.0, 0.223], ["Ga", 0.6667, 0.3333, 0.223], ["Ga", 0.8333, 0.6667, 0.223], ["Ga", 0.8333, 0.1667, 0.223], ["N", 0.1667, 0.6667, 0.2367], ["N", 0.3333, 1.0, 0.2367], ["N", 0.1667, 0.1667, 0.2367], ["N", 0.3333, 0.5, 0.2367], ["N", 0.5, 0.8333, 0.2367], ["N", 0.5, 0.3333, 0.2367], ["N", 0.6667, 0.6667, 0.2367], ["N", 0.8333, 1.0, 0.2367], ["N", 0.6667, 0.1667, 0.2367], ["N", 0.8333, 0.5, 0.2367], ["N", 0.0, 0.8333, 0.2367], ["N", 1.0, 0.3333, 0.2367], ["H", 0.3333, 1.0, 0.2586], ["H", 0.1667, 0.1667, 0.2586], ["H", 0.3333, 0.5, 0.2586], ["H", 0.5, 0.8333, 0.2586], ["H", 0.6667, 0.6667, 0.2586], ["H", 0.6667, 0.1667, 0.2586], ["H", 0.8333, 0.5, 0.2586], ["H", 0.0, 0.8333, 0.2586], ["H", 1.0, 0.3333, 0.2586], ["O", 0.8245, 0.1651, 0.6429], ["Mg", 0.6619, 0.1555, 0.9388], ["O", 0.0898, 0.197, 0.8568], ["Hf", 0.6772, 0.5071, 0.6598], ["O", 0.5301, 0.2906, 0.8581], ["O", 0.8754, 0.8744, 0.9102], ["Mg", 0.2102, 0.3321, 0.8853], ["Hf", 0.5098, 0.3351, 0.935], ["O", 0.2535, 0.7842, 0.7435], ["Hf", 0.4925, 0.657, 0.6681], ["Mg", 0.9357, 0.2398, 0.838], ["O", 0.8302, 0.6533, 0.9589], ["Hf", 0.1676, 0.0182, 0.9412], ["Hf", 0.9977, 0.1653, 0.6681], ["O", 0.497, 0.4888, 0.9606], ["O", 0.6585, 0.6508, 0.6875], ["O", 0.7838, 0.8106, 0.7386], ["Hf", 0.8666, 0.5262, 0.9335], ["Mg", 0.0858, 0.8066, 0.8807], ["Mg", 0.5126, 0.3532, 0.7662], ["O", 0.1451, 0.1607, 0.6926], ["O", 0.0933, 0.2972, 0.8015], ["O", 0.2964, 0.9805, 0.7037], ["Hf", 0.645, 0.9995, 0.8707], ["O", 0.1426, 0.9867, 0.7622], ["Hf", 0.9864, 0.0199, 0.8794], ["O", 0.9983, 0.6313, 0.902], ["O", 0.2479, 0.1134, 0.8129], ["O", 0.5105, 0.5132, 0.6414], ["Mg", 0.5327, 0.8432, 0.9408], ["O", 0.9915, 0.4956, 0.6434], ["Mg", 0.1166, 0.5699, 0.8808], ["O", 0.6622, 0.9968, 0.9118], ["Hf", 0.1074, 0.9254, 0.8094], ["O", 0.168, 0.4652, 0.75], ["O", 0.7956, 0.4859, 0.69], ["O", 0.5093, 0.8032, 0.8531], ["O", 0.6277, 0.3656, 0.8034], ["O", 0.6817, 0.1814, 0.6905], ["O", 0.1487, 0.8401, 0.6433], ["O", 0.2984, 0.1354, 0.6432], ["O", 0.3049, 0.6392, 0.807], ["O", 0.3547, 0.3469, 0.9133], ["O", 0.1746, 0.366, 0.9609], ["O", 0.8084, 0.0642, 0.7539], ["Mg", 0.5265, 0.6514, 0.8711], ["Mg", 0.2213, 0.228, 0.7828], ["Hf", 0.2417, 0.4499, 0.8251], ["O", 0.0297, 0.3329, 0.6924], ["Mg", 0.5921, 0.1878, 0.8305], ["O", 0.0159, 0.0212, 0.9621], ["Mg", 0.8089, 0.8194, 0.8323], ["O", 0.4615, 0.0121, 0.8594], ["Hf", 0.185, 0.6351, 0.7735], ["O", 0.1564, 0.6558, 0.6871], ["O", 0.9838, 0.8263, 0.6878], ["O", 0.8474, 0.1685, 0.9596], ["O", 0.0065, 0.8763, 0.8504], ["O", 0.9197, 0.8923, 0.7973], ["O", 0.5203, 0.8344, 0.6919], ["O", 0.3695, 0.6743, 0.9601], ["Hf", 0.6402, 0.0933, 0.7715], ["Mg", 0.9492, 0.9739, 0.7588], ["O", 0.656, 0.6307, 0.8424], ["O", 0.5202, 0.6676, 0.913], ["Mg", 0.6906, 0.3186, 0.8863], ["O", 0.5269, 0.189, 0.9119], ["O", 0.8163, 0.2032, 0.8009], ["O", 0.6937, 0.8394, 0.9595], ["O", 0.6561, 0.8282, 0.6433], ["Hf", 0.5281, 0.4328, 0.8321], ["O", 0.8307, 0.6662, 0.6405], ["Mg", 0.701, 0.327, 0.7197], ["O", 0.5408, 0.9238, 0.7467], ["Mg", 0.3891, 0.1167, 0.8807], ["O", 0.3259, 0.5102, 0.6921], ["O", 0.0669, 0.1911, 0.7504], ["O", 0.2135, 0.7572, 0.8611], ["Mg", 0.8338, 0.8362, 0.6659], ["O", 0.5198, 0.0115, 0.8061], ["O", 0.3887, 0.4033, 0.8012], ["Hf", 0.3666, 0.8389, 0.8326], ["O", 0.3338, 0.638, 0.6417], ["O", 0.1794, 0.4703, 0.9089], ["O", 0.7859, 0.2885, 0.7518], ["O", 0.0067, 0.1661, 0.9119], ["O", 0.3386, 0.1714, 0.9602], ["Mg", 0.715, 0.7071, 0.9325], ["O", 0.3451, 0.3119, 0.7446], ["Hf", 0.1726, 0.9951, 0.6716], ["Mg", 0.7737, 0.644, 0.721], ["Mg", 0.7912, 0.4398, 0.7769], ["O", 0.9901, 0.4821, 0.9599], ["O", 0.7423, 0.2034, 0.8585], ["O", 0.5248, 0.9958, 0.9608], ["Mg", 0.0088, 0.6786, 0.6674], ["O", 0.841, 0.3372, 0.9149], ["O", 0.2098, 0.8164, 0.8002], ["O", 0.5023, 0.9928, 0.64], ["Hf", 0.6958, 0.9146, 0.7261], ["O", 0.8126, 0.9994, 0.6887], ["O", 0.4951, 0.1531, 0.7558], ["O", 0.9893, 0.5046, 0.7815], ["O", 0.6906, 0.475, 0.7451], ["O", 0.8083, 0.9742, 0.8564], ["O", 0.6835, 0.4806, 0.912], ["Hf", 0.0035, 0.3242, 0.935], ["O", 0.3745, 0.4643, 0.8568], ["O", 0.992, 0.0035, 0.6436], ["O", 0.6759, 0.3491, 0.6395], ["O", 0.6688, 0.3339, 0.9604], ["O", 0.183, 0.0097, 0.8969], ["O", 0.0931, 0.4419, 0.8497], ["Hf", 0.3054, 0.9865, 0.7464], ["Mg", 0.3233, 0.8058, 0.7033], ["Hf", 0.6444, 0.0195, 0.6664], ["O", 0.129, 0.3244, 0.6411], ["Hf", 0.9627, 0.288, 0.7686], ["O", 0.1662, 0.8644, 0.9595], ["Mg", 0.8511, 0.0032, 0.9387], ["Hf", 0.2093, 0.3333, 0.7227], ["Mg", 0.8193, 0.3354, 0.6638], ["Hf", 0.3524, 0.5162, 0.936], ["Hf", 0.1594, 0.5032, 0.6675]]}, "definitions": "The barrier for holes is the channel's valence edge less the insulator's, and that for electrons is the insulator's conduction edge less the channel's. By our own rule, the glass's valence edge passes over one filled level for every 20 anions, which in oxides usually puts it 0.2 to 0.7 eV under the highest, and with nitrogen can put it further. Its conduction edge passes over up to as many empty levels that are spread over fewer than ten atoms.", "run_times": ["r²SCAN and HSE06 on the channel's crystal (4 atoms): 11 s on 16 vCPUs (Intel Xeon).", "melt, quench and vibrations of the glass with PET-MAD, 6 runs (110 atoms): 1,648 to 2,528 s each on 4 vCPUs (AMD EPYC).", "r²SCAN relaxation of the glass in the DFT code, 6 runs (110 atoms): 123 to 495 s each on 16 vCPUs (AMD EPYC, Intel Xeon).", "levels of the glass in the DFT code, once with HSE06 and twice with dielectric-dependent PBE0, 6 runs (110 atoms): 381 to 506 s each on 16 vCPUs (AMD EPYC).", "melt and quench of the insulator on the channel with PET-MAD, 10 runs (292 atoms): 868 to 1,559 s each on 16 vCPUs (AMD EPYC, Intel Xeon).", "r²SCAN relaxation of the stack in the DFT code, 10 runs (382 atoms): 396 to 1,047 s each on 16 vCPUs (AMD EPYC, Intel Xeon)."]}